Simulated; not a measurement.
{"subject": "Diffusion of one In adatom on TiN(111), with a full layer of NH in the places of the next N", "series": ["Adatoms on TiN(111), with a full layer of NH in the places of the next N, in which the adatom changes"], "substrate": "The cell has Ti₄₈H₁₂N₄₈O₁₂ and one adatom, in 10.35 × 10.35 Å at 120°, and is 25.9 Å high. The slab was cut from the bulk crystal, with 7 atomic layers, of which 4 are Ti. The lowest 3 are held at the bulk's places. A held layer of O covers its back. Its lattice constants are r²SCAN+rVV10's. The full, ordered layer is an idealised ending. The clean slab was relaxed in each semilocal method, also from one random shake, which found nothing lower by over 0.02 eV.", "method": {"r²SCAN+rVV10": "Plane-wave PAW in the DFT code, with a cutoff of 570 eV (the middle of a smooth one), 3 × 3 k-points centred on Γ, Gaussian smearing of 0.15 eV extrapolated to zero, and a dipole correction. Sites and saddles were run without spin, unless a test of each found a lower magnetic state. Each site and saddle is converged to 0.03 eV/Å on DFT's own forces, and each saddle's DFT curvature along its path is negative or nearly zero, unless a doubt says otherwise. Forces had an SCF tolerance of 1e-6 eV an atom, which is looser than the default. Each energy had the default, and the program's search for lower electronic states.", "rev-vdW-DF2": "Converged in the same way in the same cell, with a cutoff of 510 eV. Its points began at r²SCAN+rVV10's, and it had no search of its own for other sites or paths.", "RPBE": "Converged in the same way in the same cell, with a cutoff of 510 eV. Its points began at r²SCAN+rVV10's, and it had no search of its own for other sites or paths.", "search": "The learned potential PET-MAD-S v1.6.0, corrected to this case's 13 r²SCAN+rVV10 points, proposed the structures. From 6 unlike places it found 2 sites and traced 2 paths between sites. Exchange with the surface's atoms isn't covered. Every energy here is DFT's, but which sites a saddle joins, and the stability of each point in other directions, rest on that corrected potential. Two uncorrected potentials also relaxed starts on and between the surface's caps, and gave no new low site.", "left_out": "The energies have no zero-point or thermal part, and no spin–orbit coupling. The cell is neutral, and the surface has no defects but those named."}, "known_errors": ["Against 87 measured barriers on flat faces, mostly of metals, r²SCAN+rVV10's median error is 26% (0.08 eV), more often too high than too low, which misses our mark of 20%. Between cases that share an adatom or a substrate and differ by over 0.1 eV, it has the right order in 169 of 186 pairs, with a mean error of 47% of the mean difference. The measurements have errors too, and those of different laboratories sometimes differ severalfold. Only 9 of them aren't on metals (Ge(001), Si(001), TiO2(110), graphene), and there the median error is 31% (0.09 eV), or 26% in PBEsol.", "Against 26 measured adsorption energies of metal atoms, nearly all on metals, r²SCAN+rVV10's median error is 26% (0.53 eV; always guessing the measured median gives 15%), and it binds too strongly in 21. That misses our mark of 10%.", "A harder search from other starts, begun on another potential, was made for 19 random cases of this sort (4 slower ones, on the less symmetric faces above all, had not ended, and may do worse). It changed 1 of 18 barriers by over 0.03 eV (+0.12 eV), and 3 more had a value in only one of the searches. Rearranged structures are only met by chance, and it met one over 0.1 eV below the usual search's lowest in 4 of those cases. In one its lowest site was 0.1 eV (3%) lower.", "Thicker or wider slabs of this sort weren't tried with an adatom."], "meanings": "An adsorption energy is from the clean slab and the free atom, and is negative where the atom binds. A barrier for hopping is the highest saddle on the lowest route that was found from the adatom's lowest site to a copy of it, less that site's energy. A structure counts as rearranged, and not as a site, if an atom of the slab has left its place, or if the adatom lies over 2 Å below where it would touch the slab from above (by covalent radii). Hydrogen isn't counted in that height, and at a site the hydrogens may have turned, and one may have left its atom, by up to 4.2 Å.", "doubts": ["Some of these results are doubtful; see the notes after them."], "energies_eV": {"barrier for hopping, in the easiest direction": {"r²SCAN+rVV10": 0.255, "rev-vdW-DF2": 0.217, "RPBE": 0.195}, "adsorption energy": {"r²SCAN+rVV10": -2.007, "rev-vdW-DF2": -1.898, "RPBE": -1.171}, "adsorption energy in a structure with a surface bond to H opened": {"r²SCAN+rVV10": -1.133, "rev-vdW-DF2": -0.954, "RPBE": -0.417}}, "agreement_between_methods": ["The barrier for hopping spans 0.060 eV among these 3 methods, or 27% of their mean size.", "The adsorption energy spans 0.836 eV among these 3 methods, or 49% of their mean size.", "The adsorption energy in a structure with a surface bond to H opened spans 0.716 eV among these 3 methods, or 86% of their mean size.", "They agree on the sign of each energy that more than one of them gives."], "rates_per_second": {"about": "At 25, 100, 250 and 400 °C, for crossing one copy of that saddle from the site that its barrier counts from, by transition-state theory with no tunnelling or recrossing. Every method takes r²SCAN+rVV10's prefactors, which treat the adatom alone, on a held slab, as a quantum harmonic oscillator. The prefactors haven't been checked against measurements, and an error of 0.1 eV in a barrier changes a rate 49-fold at 25 °C and 5.6-fold at 400 °C.", "hopping, in the easiest direction": {"prefactor": "2.5e12, 2.5e12, 2.5e12, 2.5e12 (from vibrations of 2.8, 2.8 and 4.2 THz at the site, and 3.1 and 4.3 THz across the saddle)", "r²SCAN+rVV10": "1.2e8, 9.0e8, 8.7e9, 3.1e10", "rev-vdW-DF2": "5.4e8, 2.9e9, 2.0e10, 5.9e10", "RPBE": "1.3e9, 5.8e9, 3.3e10, 8.6e10", "fastest_over_slowest": "10, 6.5, 3.8, 2.8"}}, "routes_in_r²SCAN+rVV10": {"barrier for hopping, in the easiest direction": "Routes of this height span the whole plane. On the corrected potential one of them has 2 moves, of 1.7 and 1.7 Å, and advances by (0.0, -3.0) Å."}, "sites_and_saddles_in_r²SCAN+rVV10": {"lowest site": {"nearest_neighbours_A": "3 N at 2.38, 3 H at 2.52, 3 Ti at 3.29", "height_over_the_clean_slab's_outermost_atom_A": 0.71, "most_displaced_atom_of_the_slab": "H, by 0.66 Å", "adatom's_Bader_charge_e": 0.64, "adatom's_Hirshfeld_moment_muB": 0.0, "change_in_the_work_function_eV": 0.55, "atoms_around_the_adatom_A": "In 0.00 0.00 0.00; N 0.86 -1.48 -1.65; N -1.71 0.00 -1.65; N 0.86 1.48 -1.65; H 1.18 -2.05 -0.87; H -2.36 0.00 -0.87; H 1.18 2.05 -0.87; Ti -0.87 -1.51 -2.79; Ti -0.87 1.51 -2.79; Ti 1.74 0.00 -2.79; H -1.74 -3.00 -0.70; H 3.47 0.00 -0.70; H -1.73 3.01 -0.70; N -1.73 -2.99 -1.71; N 3.46 0.00 -1.71; N -1.73 2.99 -1.71; N 0.00 0.00 -3.99"}, "saddle of the hop": {"energy_over_the_lowest_site_eV": 0.255, "nearest_neighbours_A": "1 N at 2.34, 1 N at 2.35, 2 H at 2.48, 1 H at 2.63, 1 N at 2.80, 1 Ti at 2.94", "height_over_the_clean_slab's_outermost_atom_A": 0.82, "most_displaced_atom_of_the_slab": "H, by 0.74 Å", "adatom's_Bader_charge_e": 0.6, "adatom's_Hirshfeld_moment_muB": 0.0, "change_in_the_work_function_eV": 0.47, "adatom's_rough_share_of_the_motion_along_the_path": 0.62, "atoms_around_the_adatom_A": "In 0.00 0.00 0.00; N -1.07 1.14 -1.75; N 1.52 -0.35 -1.75; H 2.16 -0.66 -1.01; H -1.65 1.54 -1.01; H -1.25 -2.16 -0.82; N -1.08 -1.87 -1.78; Ti -0.23 -0.39 -2.91; H 1.55 2.68 -0.81; N 1.52 2.63 -1.83; H -3.68 -0.37 -0.82; H 1.52 -3.37 -0.82; Ti -0.20 2.62 -2.90; Ti 2.37 1.14 -2.90; N -3.67 -0.37 -1.83; N 1.52 -3.36 -1.83"}, "other site 1": {"energy_over_the_lowest_site_eV": 0.245, "nearest_neighbours_A": "3 N at 2.45, 3 H at 2.49, 1 Ti at 2.88", "height_over_the_clean_slab's_outermost_atom_A": 0.79, "most_displaced_atom_of_the_slab": "H, by 0.61 Å", "adatom's_Bader_charge_e": 0.59, "adatom's_Hirshfeld_moment_muB": 0.0, "change_in_the_work_function_eV": 0.48, "atoms_around_the_adatom_A": "In 0.00 0.00 0.00; N 1.73 0.00 -1.73; N -0.87 1.50 -1.73; N -0.87 -1.51 -1.73; H 2.32 0.00 -0.90; H -1.17 2.01 -0.90; H -1.17 -2.01 -0.90; Ti 0.00 0.00 -2.88; H 1.73 3.00 -0.79; H 1.73 -3.00 -0.79; H -3.47 0.00 -0.79; N 1.73 3.00 -1.80; N 1.73 -3.00 -1.80; N -3.47 0.00 -1.80; Ti 2.58 1.51 -2.89; Ti 0.01 2.99 -2.89; Ti 2.58 -1.52 -2.89; Ti 0.01 -3.00 -2.89; Ti -2.61 1.48 -2.89; Ti -2.61 -1.48 -2.89"}, "structure with a surface bond to H opened": {"found": "Apart from the search, by a relaxation that began with the atom inside such a bond. Here one N–H bond has gone from 1.01 to 3.00 Å, with that H 1.89 Å from the adatom. Any other method relaxed this structure.", "nearest_neighbours_A": "1 H at 1.89, 1 N at 2.27, 1 H at 3.10, 1 H at 3.11, 1 H at 3.17, 1 H at 3.18, 1 H at 3.27, 1 H at 3.28, 1 Ti at 3.66, 2 Ti at 3.67", "height_over_the_clean_slab's_outermost_atom_A": 1.21, "most_displaced_atom_of_the_slab": "H, by 2.26 Å, with its neighbours 1 In at 1.89 Å", "adatom's_Hirshfeld_moment_muB": 0.0, "atoms_around_the_adatom_A": "In 0.00 0.00 0.00; H 1.89 -0.02 0.12; N 0.07 0.01 -2.27; H -2.47 -1.43 -1.22; H -2.47 1.44 -1.22; H 2.62 -1.29 -1.23; H 2.63 1.30 -1.23; H 0.04 -3.04 -1.21; H 0.04 3.05 -1.21; Ti 0.91 -1.46 -3.24; Ti 0.91 1.47 -3.24; Ti -1.63 0.01 -3.29; N -2.52 -1.49 -2.24; N -2.52 1.50 -2.24; N 0.06 -2.99 -2.22; N 0.06 3.00 -2.22; N 2.66 -1.48 -2.24; N 2.66 1.49 -2.24"}}, "clean_surface": {"work_function_eV": {"r²SCAN+rVV10": 2.51, "rev-vdW-DF2": 2.86, "RPBE": 2.53}, "top_layer's_d_band_centre_from_the_Fermi_level_eV": {"r²SCAN+rVV10": {"Ti": 1.07}}}, "free_atom": {"moment_muB": {"r²SCAN+rVV10": 1.0, "rev-vdW-DF2": 1.0, "RPBE": 1.0}}, "notes_on_the_results": {"doubts": ["The search's lowest site opens no bond of the surface's caps. A separate start, with the atom inside one of the surface's bonds to H, ended with one N–H bond open, 0.87 eV higher in r²SCAN+rVV10. That is only a local minimum, and other such structures, which can be far lower, weren't sought."]}, "run_times": ["r²SCAN+rVV10 relaxation of a clean slab (120 atoms): 717 s on 16 vCPUs (AMD EPYC).", "search for sites and paths on the learned potential PET-MAD-S v1.6.0 (121 atoms): 161 s on 8 vCPUs (AMD EPYC).", "r²SCAN+rVV10 single points that steer the search in the DFT code, 3 runs (121 atoms): 65 to 278 s each on 16 vCPUs (AMD EPYC 9755, Intel Xeon).", "search for sites and paths on the learned potential PET-MAD-S v1.6.0, corrected to the DFT points so far, 3 runs (121 atoms): 169 to 346 s each on 8 vCPUs (AMD EPYC).", "r²SCAN+rVV10 points that settle a minimum, and its search for lower states, in the DFT code, 2 runs (121 atoms): 804 to 1,481 s each on 16 vCPUs (Intel Xeon).", "r²SCAN+rVV10 points that settle a saddle, and its search for lower states, in the DFT code (121 atoms): 720 s on 16 vCPUs (AMD EPYC).", "search for sites between the caps, on the learned potential PET-MAD-S v1.6.0 (121 atoms): 39 s on 16 vCPUs (Intel Xeon).", "search for sites between the caps, on the learned potential PET-OMAD-S v1.0.0 (121 atoms): 47 s on 16 vCPUs (Intel Xeon).", "r²SCAN+rVV10 single point of a clean slab, with the search for lower states, in the DFT code (120 atoms): 526 s on 16 vCPUs (AMD EPYC).", "r²SCAN+rVV10 states of a free atom in the DFT code (1 atoms): 224 s on 8 vCPUs (AMD EPYC).", "r²SCAN+rVV10 points that settle a minimum, and its search for lower states, in the DFT code (121 atoms): 81 s on one H100.", "rev-vdW-DF2 relaxation of a clean slab, 2 runs (120 atoms): 29 to 290 s each on 16 vCPUs (AMD EPYC).", "rev-vdW-DF2 points that settle a minimum, and its search for lower states, in the DFT code (121 atoms): 37 s on one H100.", "RPBE relaxation of a clean slab, 2 runs (120 atoms): 26 to 281 s each on 16 vCPUs (AMD EPYC).", "RPBE points that settle a minimum, and its search for lower states, in the DFT code (121 atoms): 36 s on one H100.", "r²SCAN+rVV10 single points for the adatom's vibrations in the DFT code, 2 runs (121 atoms): 510 to 516 s each on 16 vCPUs (AMD EPYC 9755).", "rev-vdW-DF2 single point of a clean slab, with the search for lower states, in the DFT code (120 atoms): 359 s on 16 vCPUs (AMD EPYC).", "rev-vdW-DF2 states of a free atom in the DFT code (1 atoms): 142 s on 8 vCPUs (AMD EPYC).", "rev-vdW-DF2 points that settle a minimum, and its search for lower states, in the DFT code, 2 runs (121 atoms): 619 to 690 s each on 16 vCPUs (Intel Xeon).", "rev-vdW-DF2 points that settle a saddle, and its search for lower states, in the DFT code (121 atoms): 1,024 s on 16 vCPUs (Intel Xeon).", "RPBE single point of a clean slab, with the search for lower states, in the DFT code (120 atoms): 257 s on 16 vCPUs (AMD EPYC).", "RPBE states of a free atom in the DFT code (1 atoms): 85 s on 8 vCPUs (Intel Xeon).", "RPBE points that settle a minimum, and its search for lower states, in the DFT code, 2 runs (121 atoms): 497 to 858 s each on 16 vCPUs (AMD EPYC, Intel Xeon).", "RPBE points that settle a saddle, and its search for lower states, in the DFT code (121 atoms): 392 s on 16 vCPUs (AMD EPYC)."]}